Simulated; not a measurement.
{"formula": "MnTiSb2O8", "space_group": "Cmmm", "property": "relaxed structure and formation energy", "method": {"name": "r²SCAN+U (U = 1.7 eV on Mn and 1.4 eV on Ti)", "program": "dft", "known_error": "On oxides and halides with a U in our tests, it missed measured formation enthalpies by 0.03 eV per atom and volumes by 1% on average. Its competing phases and elements may have used any of our builds. Put on one zero, their energies agreed within 0.13 meV per atom in nine of ten, but about one magnetic run in fifty ended in another state."}, "notes": ["A learned potential took the relaxation's first steps, and DFT finished it. No distortion of lower symmetry was looked for, except any that an order of spins or orbitals brings, so the crystal may be unstable against one.", "The values with spin–orbit coupling rest on a further run, with no atom moved and the spins started along c. All the others leave it out.", "The hull is built from a list of measured and predicted phases of these elements, in the same method. Most of those were relaxed by a learned potential and then loosely by DFT, which in a few left the potential's cell as it was.", "The energies of the metals with a U, and of O₂, F₂ and Cl₂, each have a shift that is fitted to measured formation enthalpies.", "A label such as O1 counts that element's sites, in the structure's order.", "The formation energy is relative to Mn's fitted energy, Ti's fitted energy, rhombohedral Sb and O₂'s fitted energy.", "Our list of phases has no other structure of this formula, so none was compared.", "Its gap is called direct or indirect in the zone of the magnetic cell, which is twice as large as the crystal's primitive cell and folds its bands.", "In our tests on oxides of divalent Mn or Ni, the gap in r²SCAN with a U was mostly too narrow, by up to 1.8 eV.", "r²SCAN+U can choose the wrong magnetic order, or give one to a crystal that really has none."], "values": {"formation_energy_eV_per_atom": -2.146, "energy_above_hull_meV_per_atom": 23, "band_gap_eV": 0.86, "gap_is_direct": false, "least_direct_gap_eV": 0.98, "density_g_per_cm3": 5.73, "volume_Å3_per_atom": 11.46, "magnetic_order": "antiferromagnetic", "kind_of_order_is_decided_in_this_method": true, "net_moment_μB_per_formula_unit": 0.0, "formation_energy_with_spin_orbit_eV_per_atom": -2.139, "band_gap_with_spin_orbit_eV": 0.86, "dimensions_of_bonding": 3, "is_polar": false, "nearest_neighbours_Å": {"Ti–O": 1.93, "Sb–O": 1.96, "Mn–O": 2.13}, "neighbours": {"Mn": "6 O (2 at 2.13 and 4 at 2.14 Å) [MnO₆ octahedron, angles 76 to 104°]", "Ti": "6 O (4 at 1.93 and 2 at 2.06 Å) [TiO₆ octahedron, angles 85 to 95°]", "Sb": "6 O (2 at 1.96, 2 at 2.00 and 2 at 2.04 Å) [SbO₆ octahedron, angles 78 to 100°]", "O1": "2 Sb at 2.00 Å and 1 Mn at 2.13 Å", "O2": "2 Sb at 2.04 Å and 1 Ti at 2.06 Å", "O3": "1 Ti at 1.93 Å, 1 Sb at 1.96 Å and 1 Mn at 2.14 Å"}, "shortest_distances_of_other_pairs_Å": {"Sb–Sb": 3.1, "Mn–Ti": 3.11, "Ti–Sb": 3.61, "Mn–Sb": 3.62}, "lowest_mixture_of_other_formulas": [{"formula": "MnSb2O6", "space_group": "P321", "share_of_atoms": 0.75, "formation_energy_eV_per_atom": -1.791, "structure_is_from": "the Materials Project"}, {"formula": "TiO2", "space_group": "I4_1/amd", "share_of_atoms": 0.25, "formation_energy_eV_per_atom": -3.301, "structure_is_from": "the Materials Project"}], "energy_above_that_mixture_meV_per_atom": 23}, "structure": {"cell": {"a": 6.527, "b": 6.781, "c": 6.213}, "sites": [["Mn", "2a", 0, 0, 0], ["Ti", "2d", 0, 0, 0.5], ["Sb", "4l", 0, 0.5, 0.2507], ["O", "4i", 0, 0.3141, 0], ["O", "4j", 0, 0.3044, 0.5], ["O", "8o", 0.2008, 0, 0.2716]], "relaxed_in": "r²SCAN+U (U = 1.7 eV on Mn and 1.4 eV on Ti)", "before_relaxation": {"source": "a calculated one from the Alexandria database", "space_group": "Cmmm", "cell": {"a": 6.606, "b": 6.876, "c": 6.27}, "sites": [["Mn", "2a", 0, 0, 0], ["Ti", "2d", 0, 0, 0.5], ["Sb", "4l", 0, 0.5, 0.2512], ["O", "4i", 0, 0.3137, 0], ["O", "4j", 0, 0.3043, 0.5], ["O", "8o", 0.1996, 0, 0.2725]]}}, "notes_on_the_results": {"notes": ["Through its 6 O, Mn shares edges with 2 Ti, and corners with 8 Sb. Through its 6 O, Ti shares edges with 2 Mn, and corners with 8 Sb. Through its 6 O, Sb shares edges with 2 Sb, and corners with 4 Mn and 4 Ti.", "The TiO₂ in the mixture lies 8 meV per atom below its usual form, which is in space group P4_2/mnm (COD 9001681).", "Occupations of the d shells' natural orbitals, out of 1 for each spin, with U = 1.7 eV on Mn and 1.4 eV on Ti: Mn, majority 1.00 × 2, 0.99 × 2, 0.97 and minority 0.10, 0.09, 0.03 × 2, 0.02; Ti, 0.30, 0.26, 0.17 × 2, 0.15 in both spins."]}, "run_times": {"relaxation_and_ground_state": ["The learned potential PET-OMat, first guess at the structure, which DFT may not use (12 atoms): 10 s on 4 vCPUs (AMD EPYC).", "r²SCAN+U single point, 6 runs (12 atoms, spin-polarised): from 10 s (72 k-points) to 23 s (256 k-points) on 4 vCPUs (AMD EPYC), summing to 94 s.", "r²SCAN+U single point, 6 runs (24 atoms, spin-polarised): from 7 s (72 k-points, light settings) to 23 s (128 k-points) on 16 vCPUs (AMD EPYC), summing to 83 s.", "r²SCAN+U search for the lowest filling of the orbitals (12 atoms, 3×3×3 k-mesh, spin-polarised, light settings): 7 s on 4 vCPUs (AMD EPYC).", "r²SCAN+U relaxation (12 atoms, 144 k-points, spin-polarised, 6 steps): 13 s on 16 vCPUs (AMD EPYC).", "r²SCAN+U single point with band energies, 3 runs (24 atoms, spin-polarised): from 17 s (54 k-points, bands at 11 k-points) to 43 s (128 k-points, bands at 132 k-points) on 16 vCPUs (AMD EPYC), summing to 82 s.", "r²SCAN+U+SOC single point with band energies (24 atoms, 54 k-points, bands at 11 k-points): 2.4 min on 16 vCPUs (AMD EPYC).", "Together these used 93 vCPU-minutes."]}}